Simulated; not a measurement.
{"formula": "Mn2Al3", "space_group": "P4_132", "property": "lattice thermal conductivity", "of": {"temperature_K": 600}, "method": {"name": "the phonons' Boltzmann equation with three-phonon, four-phonon and isotope scattering but none by electrons or spins, and wave-like tunnelling between branches, on forces from r²SCAN", "program": "The DFT code, phono3py 4.13 and FourPhonon 1.3, with our own scripts for the force constants", "known_error": "In our test on six metals, against the lattice's part in published calculations that have the electrons' scattering, three came within 15% and three were about 2 to 4 times too high, and four carbides and nitrides that we checked for their high values were 4 to 9 times too high."}, "notes": ["The conductivity is a mean over directions, for the perfect lattice as it is at 0 K, whether or not that survives to this temperature.", "The force constants were fitted to the forces in 26 randomly displaced supercells, without the long-range forces of Born charges, which need a gap.", "In r²SCAN the crystal has no gap, or one of under 0.1 eV. Heat that electrons carry, which is most of a good metal's, is left out, and so is their scattering of phonons. In our test, InAs, InSb and black phosphorus, whose calculated gaps are under 0.1 eV, came within 13% of their measured conductivities. Cu, TiC and θ-TaN came within 15% of the lattice's part in published calculations that have that scattering, but W was 4 times as high. Al was about 2 to 3.5 times as high as published even without it. TiN, HfN, TaC and NbC, which were checked for their high values, were 4 to 9 times as high as published lattice parts.", "The strongest bonds set the cubic forces' share, which says little of a loosely held atom.", "The carriers' medians are weighted by the heat that each mode carries, and that of the free path needn't be the product of the other two. These medians follow whichever modes still carry the heat, so more scattering can raise them.", "Branches are counted from the lowest at each wavevector.", "The phonons' mesh has 343 wavevectors, and a listed mode's share of the heat is that of all its equivalent wavevectors together. The modes nearest Γ also stand for the longer waves that the mesh misses, so their shares, and those of the lowest frequencies, depend on the mesh.", "Tunnelling between branches is in the conductivity, and is left out of the shares of the heat and of the medians. Tunnelling isn't calculated again for any figure in grains, with one isotope or without four-phonon scattering.", "The grains' walls are taken to scatter every phonon.", "The heat capacity and the diffusivity too are the vibrations' alone.", "The supercells' electrons are smeared by 0.2 eV, which weakens any anomaly that comes from the Fermi surface.", "Wavevectors q are in the reciprocal axes of the conventional cell.", "The remaining notes are on the crystal's structure and ground state.", "r²SCAN can give a metal moments that are too large, or that the real one lacks, and can choose the wrong order."], "caution": "Some of these results are doubtful; see the notes after them.", "values": {"conductivity_W_per_m_K": 2.7, "isotopically_pure_conductivity_W_per_m_K": 2.7, "conductivity_in_100_nm_grains_W_per_m_K": 2.4, "lattice_thermal_diffusivity_mm2_per_s": 0.95, "isochoric_heat_capacity_MJ_per_m3_K": 2.88, "heat_carriers": {"median_free_path_nm": 11, "median_speed_km_per_s": 3.4, "median_lifetime_ps": 2.6, "percent_of_heat_capacity_that_carries_half_the_heat": 1.1}, "frequency_below_which_heat_is_carried_cm-1": {"50%": 81, "90%": 195}, "percent_of_heat_by_frequency_cm-1": {"0 to 50": 25, "50 to 100": 40, "100 to 150": 18, "150 to 200": 8, "200 to 250": 4, "250 to 300": 4, "over 300": 1}, "percent_of_heat_by_branch": {"1": 23, "2": 21, "3": 28, "4": 6, "5": 3, "6": 1, "7 to 60": 19}, "modes_that_carry_the_most_heat": [{"branch": 3, "at": "q = (1/7, 0, 0)", "equivalent_wavevectors": 6, "frequency_cm-1": 42, "speed_km_per_s": 5.7, "lifetime_ps": 10, "percent_of_heat": 7.2}, {"branch": 3, "at": "q = (1/7, 1/7, 0)", "equivalent_wavevectors": 12, "frequency_cm-1": 63, "speed_km_per_s": 5.9, "lifetime_ps": 5.2, "percent_of_heat": 6.9}, {"branch": 3, "at": "q = (2/7, 1/7, 0)", "equivalent_wavevectors": 24, "frequency_cm-1": 95, "speed_km_per_s": 5.3, "lifetime_ps": 2.7, "percent_of_heat": 4.4}, {"branch": 2, "at": "q = (1/7, 0, 0)", "equivalent_wavevectors": 6, "frequency_cm-1": 29, "speed_km_per_s": 3.9, "lifetime_ps": 12, "percent_of_heat": 3.9}, {"branch": 1, "at": "q = (1/7, 0, 0)", "equivalent_wavevectors": 6, "frequency_cm-1": 28, "speed_km_per_s": 3.9, "lifetime_ps": 11, "percent_of_heat": 3.7}, {"branch": 2, "at": "q = (1/7, 1/7, 0)", "equivalent_wavevectors": 12, "frequency_cm-1": 40, "speed_km_per_s": 3.8, "lifetime_ps": 6.7, "percent_of_heat": 3.6}, {"branch": 1, "at": "q = (1/7, 1/7, 0)", "equivalent_wavevectors": 12, "frequency_cm-1": 35, "speed_km_per_s": 3.4, "lifetime_ps": 8.2, "percent_of_heat": 3.5}, {"branch": 3, "at": "q = (2/7, 1/7, 1/7)", "equivalent_wavevectors": 24, "frequency_cm-1": 106, "speed_km_per_s": 5.2, "lifetime_ps": 2.2, "percent_of_heat": 3.4}], "heat_capacity_weighted_anharmonic_linewidth_percent_of_frequency": 2.4, "cubic_forces_at_classical_thermal_displacements_percent_of_harmonic": 22, "four_phonon_percent_of_heat_carrying_phonons_scattering": 6, "tunnelling_percent_of_conductivity": 20}, "structure": {"cell": {"a": 6.538}, "sites": [["Mn", "8c", 0.0638, 0.0638, 0.0638], ["Al", "12d", 0.125, 0.2011, 0.4511]], "relaxed_in": "r²SCAN", "starting_structure": "a calculated one from the Materials Project"}, "ground_state": {"method": "r²SCAN", "program": "dft", "energy_above_hull_meV_per_atom": 92, "magnetic_order": "antiferromagnetic"}, "notes_on_the_results": {"notes": ["The forces are those of the antiferromagnetic state that was calculated, at 0 K. Its spins then have less symmetry than the crystal, so the fit averages the force constants over their domains, and misses the harmonic forces by 6.4%. Heat that the spins carry is left out, and so is their scattering of phonons. That scattering would lower the lattice's part, above all where the spins are disordered.", "The conductivity would be 5% higher without four-phonon scattering, and unchanged in the relaxation-time approximation.", "Our own correction for the longest sound waves, which phono3py's mesh samples poorly, gives 11% of the conductivity.", "A separate calculation of its harmonic spectrum, by frozen waves, found no imaginary mode at its own wavevectors.", "The remaining notes are on the crystal's structure and ground state.", "In its magnetic order, a distortion strains the crystal by up to 0.9% and shifts atoms by up to 0.04 Å, which is averaged out in the structure that is given."]}, "run_times": {"this_property": ["Drawing of randomly displaced supercells: 2 s on 4 vCPUs (Intel Xeon).", "r²SCAN single point, 30 runs (spin-polarised): from 1.9 min (120 atoms, 16 k-points) to 6.7 min (200 atoms, 16 k-points) on 16 vCPUs (AMD EPYC), summing to 2.0 h.", "phono3py and FourPhonon, phonon Boltzmann transport with three-phonon scattering and randomly sampled four-phonon processes, after a fit of force constants to given forces (20 atoms, 343 three-phonon q-points): 2.2 min on 16 vCPUs (AMD EPYC).", "Together these used 33 vCPU-hours."]}}